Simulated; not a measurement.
{"film": "amorphous In–Ga–Zn oxide (In:Ga:Zn = 3:1:2)", "defect": "one added H", "series": "Added H atoms in amorphous In–Ga–Zn oxide (In:Ga:Zn = 3:1:2), from site to site", "method": "Plane-wave PAW DFT in our DFT code, at the one k-point (¼, ¼, ¼) and at the film's own fixed lattice. r²SCAN found the structures, with the middle of a smooth cutoff at 330 eV in the searches and then at 540 eV. HSE06, DD-PBE0 and HISS are single points at those structures, at 510 eV. DD-PBE0 has 1/ε∞ = 0.26 of exact exchange, by the film's calculated ε∞, and HISS is a double range-separated hybrid. An even number of electrons was relaxed without spin, and then tested for a lower magnetic state in r²SCAN, but in the hybrids only at saddles with a narrow gap. \"HSE06, relaxed\" is no single point, but has each structure converged again in HSE06. At each charge DFT relaxed starting structures about the site, and for a full shell that stayed there a learned potential proposed more. The lowest form at the site was taken, which needn't be the lowest in the cell. Where hops were searched, it then settled, step by step, into any lower minimum that it reaches with its electrons kept, either over less than 0.2 eV or, if that minimum is no hop away, by a way no higher than its lowest hop. Values are for the settled form unless they say otherwise. H was searched throughout one sphere, of radius 3.5 Å about an O, so its forms lie at different places. At +1 it's a hydroxyl. At −1 it was searched as H⁻ on metal, and separately as a hydroxyl beside two electrons that metals trap within 4.2 Å of the H, and a level takes the lower of those in each method unless it says otherwise. That second search mostly began by drawing two metals together as the O between them made way. It had no learned potential, hops or settling, so how fast its form arises is unknown, and charge 0 wasn't started from it. A formation energy has the Fermi level at the conduction edge, counts O from ½O₂ and H from ½H₂ at rest, and has Kumagai and Oba's correction for a charge's images. A level (q/q′) is the Fermi level at which those charges tie. Levels are counted from the same method's conduction edge in the perfect cell, with its atoms at rest, so a negative one is in the gap and a positive one in the band. That edge is at Γ, from a 2×2×2 mesh. Electrons that spread over more than a quarter of the atoms are the band's, and give no value. Atoms' shares and charges, lengths and harmonic wavenumbers are r²SCAN's. A free energy adds the ideal gas and three modes for each atom that comes or goes, and no other change in the film's vibrations or edges. To see whether the glass itself had relaxed, each full shell's form was undone, with any missing O put back in the best of up to 25 holes. A form one hop away wasn't, and may include such a gain. It's the end of one of the lowest few hops, and others may end lower. In, Ga and Zn count as bonded to O within 2.65, 2.35 and 2.5 Å, and to H within 2.45, 2.2 and 2.25. A bond to O is broken or made if it passes that by 0.15 Å on both sides. Coordinates are in Å from the O, the vacant site, the H or the middle of two H.", "film's_making": "The film is modelled by 7 cubic, periodic and stoichiometric cells of 168 atoms, with no surface and no hydrogen of their own. A learned potential cooled each from a melt, at 10 K/ps from 1,900 to 700 K, at no pressure. 1 more of this film's cells was dropped for beginning to crystallise. r²SCAN relaxed the cells to zero pressure, though a cube keeps a shear stress of about 1 GPa, and aged them: it put a vacancy (neutral, and +2) or a proton at each O, or a hydride beside each metal atom, relaxed, undid that and relaxed again, and kept any form that was over 0.04 eV lower with no O–O or metal–metal bond. A wider search can still find lower ones. A sputtered or ALD film isn't made so, and its structure may differ.", "known_errors": "At 34 sites r²SCAN's search was repeated with twice the effort and another seed. Of their 60 forms, 49 kept their energy within 0.05 eV. Seven came out lower, by up to 0.4 eV (about 30% of r²SCAN's gap), and four higher, by up to 0.75. Forms in five compositions were relaxed again in cells eight times as large, in r²SCAN at the lower cutoff and with no new search. Some bare vacancies then gave their electrons to the band, and fell by 0.4 to 1.5 eV (30% of r²SCAN's gap or more), so the small cell can hold forms that a film wouldn't. They were all three neutral ones whose filled level lay within 0.3 eV of the conduction edge, three of 13 from there to 0.7, and seven of nine at +1 within 0.6, but none of 13 deeper forms. With electrons kept at the defect, 39 levels moved by 0.05 eV (root mean square; 4% of that gap), and 81 formation energies by 0.06, but 20 others, in which more than five atoms move over 0.5 Å, by 0.18 (15%). At the same structures, 16 r²SCAN levels differed in VASP by 0.04 eV, and 40 formation energies by 0.07 (root mean squares; 3 and 5% of the gap). From each method's conduction edge, 29 levels lay on average 0.57 eV higher in r²SCAN than in the RPA with G₀W₀'s edge, and 0.40 higher in HSE06 (19 and 14% of G₀W₀'s gap). DD-PBE0's and HISS's differed from the RPA's by 2 and 5% of it (root mean squares), though their gaps are 17% wider. Those tests were made before the hydroxyl was searched at −1. With about twice the starts its energy stayed within 0.05 eV at 17 of 24 sites, fell at six, by up to 0.3 eV (about 25% of r²SCAN's gap), and rose at one, by 0.4. A site then also starts from the whole cell's other minima, which lowered about one in eight, by a median of 0.3 eV and up to 1.2. Others may be missed by as much. In cells eight times as large, 20 forms with two electrons trapped beside one H were relaxed again too. Five of the nine whose filled level lay over r²SCAN's conduction edge or within 0.3 eV of it gave them to the band, but none of 11 deeper ones. With their electrons kept, their levels moved by 0.05 eV (root mean square; 3% of r²SCAN's gap). With the hydroxyl, 13 r²SCAN levels differed in VASP by 0.02 eV (2% of the gap), and 11 lay on average 0.57 eV over the RPA's, HSE06's 0.36 over, DD-PBE0's 0.04 under and HISS's 0.06 over (19, 12, 1 and 2% of G₀W₀'s gap). The correction for images puts its whole charge at the H, which by a model of two point charges lowers its level by about 0.02 eV.", "lab_check": "We found no measured thermodynamic level or formation energy of this defect in an amorphous film, so those and their trends with composition are unchecked. r²SCAN and HSE06 make H a shallow donor in crystalline ZnO, In₂O₃ and β-Ga₂O₃, as H or muonium is observed to be, while DD-PBE0 and HISS put its (+1/−1) level 0.3 eV under β-Ga₂O₃'s conduction edge. In dense amorphous InGaZnO₄ each method makes the lowest H⁺ stabler than the lowest H⁻ up to the conduction edge, in all eight cells, and in HSE06 no neutral atom was stable at any of 58 sites, as measured carriers and muons imply. A hydroxyl beside two trapped electrons, which was searched after that check, is stabler than the cell's lowest H⁺ at the edge in one of them in DD-PBE0 and HISS, and in none in r²SCAN or HSE06. With no bar set, H⁻'s filled level there (at the 50 or so sites where it stood out from the valence band) was on average 27% shallower in HSE06 than a measured state that grows with H but may be OH's, and 3 to 6% deeper in HISS and DD-PBE0. Five of hydrogen's harmonic wavenumbers in crystalline ZnO and In₂O₃ were 5.3% from measured ones in r²SCAN (root mean square, with the stretches' anharmonicity taken out), which just misses our bar of 5%. HSE06's gap of amorphous InGaZnO₄ is 21% under measured ones, and DD-PBE0's and HISS's are 8 to 9% over.", "cell": {"atoms": "In36 Ga12 Zn24 O96", "side_Å": 13.04, "film's_density_g/cm³": 6.19}, "site": "cell 3, site 132, an O that was chosen at random, apart from its cell's others", "cell's_gap_eV": {"r²SCAN": 1.14, "HSE06": 2.22, "DD-PBE0": 3.0, "HISS": 3.11, "HSE06, relaxed": 2.29}, "calculated_static_permittivity_in_the_correction": 13.9, "charges": [{"charge": "+1", "starting_structures": "55, of which 12 went to another place or bonding", "hydrogen_is": "a hydroxyl", "hydrogen": [{"nearest_O_Å": 0.998, "next_O_Å": 1.67, "between_those_O_Å": 2.67, "nearest_O's_metals": "Zn at 1.97 Å (5 O), In at 2.31 Å (5 O), In at 2.34 Å (5 O)", "Bader_charge_e": 0.6}], "from_the_chosen_site_Å": 2.99, "film's_change": {"furthest_move": "Zn by 0.55 Å", "move_over_0.5_Å": "1 Zn", "bonds_broken": "1 Zn–O"}, "atoms_within_3.5_Å_xyz": "H 0.00 0.00 0.00; O -0.71 -0.05 -0.69; O 1.16 0.20 1.19; Zn -2.00 1.14 0.22; Zn 1.04 -1.74 1.13; In 0.86 0.09 -2.42; O -0.49 2.72 0.38; In 0.20 1.77 2.24; In -1.41 -2.06 -1.58; O 0.08 -2.96 -0.25; O 2.60 -0.40 -1.44; O -0.41 -2.08 2.47; O -2.26 0.43 2.34; O 0.12 1.96 -2.77; O -0.42 -1.34 -3.18", "H's_wavenumbers_cm⁻¹": [3055, 1186, 917], "formation_energy_eV": {"r²SCAN": -0.91, "HSE06": -0.78, "DD-PBE0": -0.45, "HISS": -0.47, "HSE06, relaxed": -0.74}, "of_which_the_images'_correction_in_r²SCAN_eV": 0.11}, {"charge": "0", "searched_without": "any start from the hydroxyl beside trapped electrons, which with one electron may be a form too, and the lowest", "starting_structures": "2, of which 1 trapped their charge elsewhere in the film and 1 gave electrons to the conduction band", "no_form": "r²SCAN found none here, and the hybrids weren't tried."}, {"charge": "−1", "searched_as": "H⁻ on metal", "starting_structures": "45, of which 8 went to another place or bonding and 10 gave electrons to the conduction band", "hydrogen_is": "H on metal", "hydrogen": [{"nearest_O_Å": 2.586, "its_metals": "Ga at 1.56 Å (3 O), Zn at 2.13 Å (4 O)", "Bader_charge_e": -0.39}], "from_the_chosen_site_Å": 2.62, "film's_change": {"furthest_move": "O by 1.09 Å", "move_over_0.5_Å": "6 O, 2 Zn, 2 In and 1 Ga", "bonds_broken": "4 In–O, 1 Ga–O and 2 Zn–O", "bonds_made": "4 In–O and 3 Zn–O"}, "atoms_within_3.5_Å_xyz": "H 0.00 0.00 0.00; Ga 0.25 1.53 -0.06; Zn -1.74 -0.59 -1.08; O -0.71 0.39 -2.45; O -1.44 -2.23 0.11; O 0.86 1.91 1.67; O -2.75 0.74 0.02; O 1.80 1.98 -1.02; O 2.62 -0.67 1.13; O 1.29 -2.19 -1.59; In 2.87 -0.38 -0.96; O -0.70 3.07 -0.28; Zn 0.43 -1.10 -3.01; In 1.35 0.29 2.97; O 0.56 -1.66 2.78; Zn -1.16 -2.31 2.04; Zn 0.02 -3.31 -0.63", "H's_wavenumbers_cm⁻¹": [1897, 802, 583], "formation_energy_eV": {"r²SCAN": 1.32, "HSE06": 1.18, "DD-PBE0": 0.83, "HISS": 0.78, "HSE06, relaxed": 1.15}, "of_which_the_images'_correction_in_r²SCAN_eV": 0.11}, {"charge": "−1", "searched_as": "a hydroxyl beside two trapped electrons", "starting_structures": "100, of which 61 gave electrons to the conduction band, 4 went to another place or bonding and 8 trapped their charge elsewhere in the film", "hydrogen_is": "a hydroxyl", "hydrogen": [{"nearest_O_Å": 0.995, "next_O_Å": 1.72, "between_those_O_Å": 2.69, "nearest_O's_metals": "Zn at 1.99 Å (4 O), Zn at 2.04 Å (3 O), In at 2.40 Å (6 O)", "Bader_charge_e": 0.61}], "trapped_electrons": {"of_the_highest_filled_level": "Ga with 3 O has 24% (and gains 0.82 e), Zn with 3 O has 17% (and gains 0.31 e)", "closest_of_those_metals": "Ga–Zn at 2.42 Å, against 3.12 in the perfect film"}, "from_the_chosen_site_Å": 3.21, "film's_change": {"furthest_move": "O by 1.27 Å", "move_over_0.5_Å": "2 O and 3 Zn", "bonds_broken": "1 Ga–O and 3 Zn–O", "bonds_made": "2 In–O"}, "atoms_within_3.5_Å_xyz": "H 0.00 0.00 0.00; O 0.73 0.67 0.06; O -1.10 -1.29 0.25; Zn 0.94 0.63 2.09; Zn 2.35 -0.36 -0.43; Zn -2.23 -0.42 -1.08; O -1.12 0.78 -2.16; O 1.42 -1.67 -1.60; In 0.22 2.29 -1.64; In -0.18 -2.76 -0.82; O 0.54 -1.23 2.68; Zn -1.28 -1.79 2.09; O -0.60 1.67 2.78; In 0.36 -0.55 -3.24; O -1.22 -1.82 -2.54; O -3.20 0.95 0.30; O -0.94 3.24 -0.16; O 1.72 1.13 -2.76", "H's_wavenumbers_cm⁻¹": [3125, 1058, 1042], "trapped_electrons'_Kohn–Sham_level_eV": {"r²SCAN": -0.44, "HSE06": -1.06, "DD-PBE0": -1.8, "HISS": -1.62, "HSE06, relaxed": -1.12}, "formation_energy_eV": {"r²SCAN": 0.86, "HSE06": 0.71, "DD-PBE0": 0.36, "HISS": 0.39, "HSE06, relaxed": 0.66}, "of_which_the_images'_correction_in_r²SCAN_eV": 0.08, "relaxed_at_+1,_in_r²SCAN_at_the_lower_cutoff": {"over_the_form_given_at_+1_eV": 0.39, "film's_furthest_atom_from_its_first_place_Å": 1.06}}], "level_(+1/−1)_from_the_conduction_edge_eV": {"r²SCAN": 0.89, "HSE06": 0.75, "DD-PBE0": 0.4, "HISS": 0.43, "HSE06, relaxed": 0.7}, "that_level_with_each_form_at_−1_eV": {"searched as H⁻ on metal": {"r²SCAN": 1.12, "HSE06": 0.98, "DD-PBE0": 0.64, "HISS": 0.63, "HSE06, relaxed": 0.94}, "searched as a hydroxyl beside two trapped electrons": {"r²SCAN": 0.89, "HSE06": 0.75, "DD-PBE0": 0.4, "HISS": 0.43, "HSE06, relaxed": 0.7}}, "stable_charge_at_the_conduction_edge,_before_any_hop": {"r²SCAN": "+1", "HSE06": "+1", "DD-PBE0": "+1", "HISS": "+1", "HSE06, relaxed": "+1"}, "those_methods_agree_on_it": true, "notes": ["In the first form at −1, the film doesn't go back once the defect is undone, but in r²SCAN stays 0.32 eV over where it began."], "note_on_the_runs": "A run of rough relaxations has up to four, with the time of all and the steps of the longest.", "run_times": ["rough r²SCAN relaxations of a search, in our DFT code, 32 runs (168 to 169 atoms): 52 to 621 s each on 8 vCPUs (AMD EPYC).", "relaxations with a learned potential, and not DFT, 2 runs (169 atoms): 3 to 4 s each on one shared H100.", "r²SCAN relaxation and single point, in our DFT code, 5 runs (168 to 169 atoms): 206 to 363 s each on 8 vCPUs (AMD EPYC).", "single points in HSE06, DD-PBE0, HISS, with the search for lower states, in our DFT code, 3 runs (168 to 169 atoms): 38 to 52 s each on one H200.", "HSE06 relaxation and single point, in our DFT code, 3 runs (168 to 169 atoms): 21 to 31 s each on one H200.", "r²SCAN force constants by finite differences, in our DFT code, 3 runs (169 atoms): 215 to 430 s each on 8 vCPUs (AMD EPYC).", "the molecule H₂ in each method, in our DFT code (2 atoms): 46 s on one H200.", "rough r²SCAN relaxations of a search, in our DFT code, 27 runs (168 to 169 atoms): 119 to 3,699 s each on 4 vCPUs (AMD EPYC, Intel Xeon).", "single points in HSE06, DD-PBE0, HISS, with the search for lower states, in our DFT code (169 atoms): 47 s on one H100.", "HSE06 relaxation and single point, in our DFT code (169 atoms): 30 s on one H100.", "single points in r²SCAN, HSE06, DD-PBE0, HISS, with the search for lower states, in our DFT code (168 atoms): 130 s on one H200.", "single points in HSE06, with the search for lower states, in our DFT code (168 atoms): 42 s on one H200."]}